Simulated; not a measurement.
{"formula": "YCu3Al2", "space_group": "P6/mmm", "property": "plasma frequency and Fermi velocity", "method": {"name": "r²SCAN", "program": "The DFT code and BoltzTraP2 26.3.1", "known_error": "In our tests on 28 metals, its plasma frequencies missed the measured ones by 13% in the median and were mostly too high, most of all in the magnets Fe and FeSn, at 1.7 and 2.6 times the measured."}, "notes": ["BoltzTraP2 interpolated the bands from 189 irreducible k-points. The sums over the Fermi surface are at 300 K, without spin–orbit coupling. The plasma frequency is Drude's, unscreened. All electrons are taken to have one mean free path λ, which isn't calculated. Correlations that make electrons heavier are left out."], "values": {"plasma_frequency_eV": 5.35, "rms_fermi_velocity_1e5_m_per_s": 6.32, "resistivity_times_mean_free_path_1e-16_ohm_m2": 11.4, "lowest_plasma_frequency_eV": 5.09, "highest_plasma_frequency_eV": 5.82, "resistivity_times_mean_free_path_along_best_axis_1e-16_ohm_m2": 10.4, "resistivity_times_mean_free_path_along_worst_axis_1e-16_ohm_m2": 12.0}, "structure": {"cell": {"a": 5.261, "c": 3.934}, "sites": [["Y", "1a", 0, 0, 0], ["Cu", "3g", 0.5, 0, 0.5], ["Al", "2c", "1/3", "2/3", 0]], "relaxed_in": "r²SCAN", "starting_structure": "a calculated one from the Open Quantum Materials Database"}, "ground_state": {"method": "r²SCAN", "program": "dft", "energy_above_hull_meV_per_atom": 62, "magnetic_order": "none"}, "notes_on_the_results": {"notes": ["The plasma frequency is 5.09 eV in the ab plane and 5.82 along c, with a root mean square of 5.35. On their own k-mesh, these sums have 0.43 states per eV and atom at the Fermi level.", "The resistivity times λ is 12.0 × 10⁻¹⁶ Ω m² in the ab plane and 10.4 along c, with a harmonic mean of 11.4.", "The remaining notes are on the crystal's structure and ground state.", "The crystal lies 62 meV per atom above another structure of this formula, one built by analogy with a form of CeCu₃Al₂, in space group Cmmm."]}, "run_times": {"this_property": ["r²SCAN single point with band energies, 3 runs (6 atoms, 640 k-points): from 16 s (bands at 84 k-points) to 20 s (bands at 320 k-points) on 4 vCPUs (Intel Xeon), summing to 54 s.", "BoltzTraP2, band interpolation and Boltzmann transport, 2 runs (6 atoms, 4 bands): 9 s (84 irreducible k-points) and 12 s (189 irreducible k-points) on 4 vCPUs (AMD EPYC).", "Together these used 5.0 vCPU-minutes."]}}